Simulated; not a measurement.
{"formula": "MgS", "space_group": "Fm-3m", "property": "relaxed structure and ground state", "method": {"name": "OFR2", "program": "VASP 6.6.1", "in_general": "The crystal is relaxed with density functional theory in VASP, a plane-wave PAW code, using OFR2, a meta-GGA functional that takes the density's Laplacian in place of the orbitals' kinetic energy, with spin. DFT starts from a learned potential's guess (PET-MAD or PET-OMat) where that lies near the starting structure, and from the starting structure too where the guess goes far. A few collinear magnetic orders are tried wherever a moment survives, and the relaxation keeps the starting symmetry unless such an order lowers it. All this is at 0 K, for perfectly ordered crystals, without zero-point energy, spin–orbit coupling, a Hubbard U or long-range dispersion forces. VASP gives the energies, forces and stresses, and our own optimiser moves the atoms and the cell, with the stress corrected for the finite cutoff. In our tests 14 of 17 magnets with up to four atoms gave a result, for 4 to 38 core-hours each, and most larger ones hadn't after three hours on 16 CPUs. Its stress missed its energy's slope by enough to move the volumes of elemental H, Mn and Fe by 4 to 5%, and its forces on Zr were noisy by up to 0.08 eV/Å. Two elements that it doesn't take here converged in it to energies that seem too low by over 0.1 eV per atom, and a compound could do the same.", "caveats": ["In our tests this functional took one or more elements, which it isn't run on, to energies that seem too low by over 0.1 eV per atom. A compound could do the same."]}, "structure": {"cell": {"a": 5.162}, "sites": [["Mg", "4a", 0, 0, 0], ["S", "4b", 0.5, 0.5, 0.5]], "relaxed_in": "OFR2", "starting_structure": "a measured one from the Crystallography Open Database", "before_relaxation": {"space_group": "Fm-3m", "cell": {"a": 5.203}, "sites": [["Mg", "4a", 0, 0, 0], ["S", "4b", 0.5, 0.5, 0.5]]}}, "values": {"volume_Å3_per_atom": 17.2, "density_g_per_cm3": 2.72, "formation_energy_eV_per_atom": -1.529, "band_gap_eV": 3.06, "least_direct_gap_eV": 4.22, "magnetic_order": "none"}, "measured": ["Measured at an unlisted temperature: a = 5.203 Å (Wyckoff, Crystal Structures, volume 1, 1963; COD 9008672). The relaxed volume is 2.4% smaller."], "notes_on_the_results": {"notes": ["Relaxed MgS: space group Fm-3m, 2 atoms in the primitive cell, 17.20 Å³ per atom, 2.72 g/cm³", "Neighbours: Mg has 6 S at 2.58 Å [MgS₆ octahedron]. S has 6 Mg at 2.58 Å. The shortest Mg–Mg distance is 3.65 Å.", "Formation energy: −1.529 eV per atom, from hcp Mg (space group P6_3/mmc) and orthorhombic S₈ (space group Fddd).", "Magnetism: no moments survive from a start with parallel spins.", "Band gap (OFR2): 3.06 eV, indirect, from Γ to X. The least direct gap is 4.22 eV, at Γ."]}, "run_times": {"this_calculation": ["VASP, OFR2 single point, 2 runs (2 atoms): 16 s (5×5×5 k-mesh, spin-polarised, light settings) and 28 s (8×8×8 k-mesh) on 4 vCPUs (AMD EPYC).", "The learned potential PET-OMat, finite-difference Hessian to precondition DFT's relaxation (2 atoms): 9 s on 4 vCPUs (AMD EPYC).", "VASP, OFR2 relaxation (2 atoms, 5×5×5 k-mesh, 3 steps): 48 s on 4 vCPUs (AMD EPYC).", "VASP, OFR2 single point with band energies (2 atoms, 7×7×7 k-mesh, bands at 114 k-points): 2.2 min on 4 vCPUs (AMD EPYC).", "Together these used 16 vCPU-minutes."]}}